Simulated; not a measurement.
{"formula": "Ag2WSe4", "space_group": "I-42m", "property": "dielectric response", "method": {"name": "r²SCAN perturbation theory for the field, and r²SCAN+rVV10 finite displacements for the vibrations, at 0 K", "program": "dft", "known_error": "In our tests against measurements, in r²SCAN, electronic permittivities over 5, in transition metals' compounds, were typically 16% too high (12 crystals), and static ones under 20 in those compounds were 13% off (10, mostly measured at room temperature)."}, "notes": ["In our tests on crystals that have gaps under 1.5 eV and no Pb or Bi, the electronic permittivity was up to 40% off.", "The indices and the reflectance, at normal incidence, hold well below the gap and above the vibrations, and the polarisability is by Clausius and Mossotti's relation. A single permittivity is a mean over directions, and the single index and the reflectance follow from the mean electronic permittivity. The principal indices are listed lowest first, and the birefringence is their spread.", "Tensors have x along a and y in the plane of a and b, and a Born tensor is that of the atom at its site's listed position, with a row for each direction of the field.", "The listed frequencies are harmonic, at Γ and transverse, with each degenerate set given once. Stability away from Γ wasn't calculated.", "The static permittivity is for a cell that keeps its shape, so it leaves out any part from a piezoelectric strain.", "The values leave out spin–orbit coupling.", "The remaining notes are on the crystal's structure and ground state.", "r²SCAN+rVV10 puts Cu's and Ag's filled d levels too high, so such a compound's gap is typically 0.6 to 1.1 eV too narrow, and can close."], "caution": "Some of these results are doubtful; see the notes after them.", "structure": {"cell": {"a": 5.991, "c": 10.372}, "sites": [["Ag", "4c", 0, 0.5, 0], ["W", "2a", 0, 0, 0], ["Se", "8i", 0.218, 0.218, 0.1437]], "relaxed_in": "r²SCAN+rVV10", "starting_structure": "a calculated one, made by putting other elements into a structure from the Materials Project or the Crystallography Open Database and relaxing it with the learned potential PET-OMat"}, "values": {"static_permittivity": 7.39, "electronic_permittivity": 6.93, "ionic_permittivity": 0.46, "refractive_index": 2.63, "principal_refractive_indices": [2.525, 2.684, 2.684], "birefringence": 0.159, "reflectance_below_the_gap": 0.202, "electronic_polarisability_Å3_per_formula_unit": 29.5, "static_permittivity_tensor": [[7.72, 0, 0], [0, 7.72, 0], [0, 0, 6.73]], "electronic_permittivity_tensor": [[7.2, 0, 0], [0, 7.2, 0], [0, 0, 6.37]], "born_charges_e": [{"site": "Ag", "mean": 0.37, "tensor": [[0.46, 0, 0], [0, 0.2, 0], [0, 0, 0.45]]}, {"site": "W", "mean": 2.25, "tensor": [[2.37, 0, 0], [0, 2.37, 0], [0, 0, 2.02]]}, {"site": "Se", "mean": -0.75, "tensor": [[-0.76, -0.46, -0.91], [-0.46, -0.76, -0.91], [-0.57, -0.57, -0.73]]}], "infrared_active_frequencies_cm-1": [42, 90, 114, 130, 140, 181, 279, 288], "permittivity_that_each_adds": [0.02, 0.03, 0.06, 0.02, 0.0, 0.01, 0.24, 0.09], "other_optical_frequencies_cm-1": [46, 133, 165, 172, 264], "highest_polar_longitudinal_frequency_cm-1": 294}, "ground_state": {"method": "r²SCAN+rVV10", "program": "dft", "energy_above_hull_meV_per_atom": 94, "magnetic_order": "none"}, "notes_on_the_results": {"notes": ["The least direct gap is only 1.47 eV in r²SCAN+rVV10, whose gaps are usually too narrow, so the electronic permittivity and the figures that grow with it may be too large. In our tests r²SCAN's ε∞ was 7% above measurement in GaAs, but 29% in Cu₂O, whose band edge has d states.", "Of the 0.46 that the ions add to the mean permittivity, 0.24 comes from the vibration at 279 cm⁻¹ (kinetic energy 60% Se and 37% W), 0.09 from that at 288 cm⁻¹ (60% Se and 39% W) and 0.06 from that at 114 cm⁻¹ (57% Ag, 27% Se and 16% W). The polar vibrations' mean frequency, weighted by what each adds and taken over inverse squares, is 180 cm⁻¹. That leaves out those under 90 cm⁻¹, which together add only 0.02.", "The lowest optical vibration's kinetic energy is 53% Ag and 43% Se, and the highest one's 60% Se and 39% W."]}, "run_times": {"this_property": ["r²SCAN+rVV10 finite-difference Γ-point phonons with their ground state (7 atoms, 147 k-points): 2.2 min on 4 vCPUs (Intel Xeon 6975P-C).", "r²SCAN DFPT permittivity and Born charges with their ground state (7 atoms, 147 k-points, further k-points of its own for the field's response): 38 s on 4 vCPUs (Intel Xeon Platinum 8488C).", "Together these used 12 vCPU-minutes."]}}